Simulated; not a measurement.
{"formula": "ZrNb7", "space_group": "R-3m", "property": "relaxed structure and formation energy", "method": {"name": "r²SCAN", "program": "dft", "known_error": "On alloys and other crystals with few anions or none in our tests, it missed measured formation enthalpies by 0.05 eV per atom and volumes by 1.5% on average. Its competing phases and elements may have used any of our builds. Put on one zero, their energies agreed within 0.13 meV per atom in nine of ten, but about one magnetic run in fifty ended in another state."}, "notes": ["A learned potential took the relaxation's first steps, and DFT finished it. No distortion of lower symmetry was looked for, except any that an order of spins or orbitals brings, so the crystal may be unstable against one.", "The hull is built from a list of measured and predicted phases of these elements, in the same method. Most of those were relaxed by a learned potential and then loosely by DFT, which in a few left the potential's cell as it was.", "In our tests the cohesive energies of 22 transition metals missed by 0.4 eV per atom on average, and a compound carries its elements' errors in proportion.", "The states at the Fermi level are averaged over about 0.1 eV.", "A label such as Nb1 counts that element's sites, in the structure's order.", "The formation energy is relative to ω-Zr (lower in r²SCAN than its usual form) and bcc Nb.", "Our list of phases has no other structure of this formula, so none was compared."], "values": {"formation_energy_eV_per_atom": 0.046, "energy_above_hull_meV_per_atom": 46, "cohesive_energy_eV_per_atom": 6.29, "band_gap_eV": 0.0, "states_at_fermi_level_per_eV_per_atom": 1.56, "unenhanced_sommerfeld_coefficient_mJ_per_K2_per_mol_of_atoms": 3.69, "density_g_per_cm3": 8.29, "volume_Å3_per_atom": 18.57, "magnetic_order": "none", "dimensions_of_bonding": 3, "is_polar": false, "nearest_neighbours_Å": {"Nb–Nb": 2.8, "Zr–Nb": 2.89}, "neighbours": {"Zr": "13 Nb at 2.89 to 3.39 Å and 1 Zr at 2.97 Å", "Nb1": "13 Nb (7 at 2.80 to 2.85 and 6 at 3.29 to 3.39 Å) and 1 Zr at 2.89 Å", "Nb2": "13 Nb (7 at 2.83 to 2.89 and 6 at 3.28 to 3.39 Å) and 1 Zr at 2.92 Å", "Nb3": "11 Nb (7 at 2.85 to 2.93 and 4 at 3.28 to 3.39 Å) and 3 Zr (1 at 2.95, 1 at 3.28 and 1 at 3.39 Å)"}, "lowest_mixture_of_other_formulas": [{"formula": "Nb", "share_of_atoms": 0.875}, {"formula": "Zr", "share_of_atoms": 0.125}], "energy_above_that_mixture_meV_per_atom": 46}, "structure": {"cell": {"a": 9.436, "c": 11.557}, "sites": [["Zr", "6c", 0, 0, 0.1285], ["Nb", "6c", 0, 0, 0.3788], ["Nb", "18h", 0.1642, 0.8358, 0.4571], ["Nb", "18h", 0.1637, 0.8363, 0.7072]], "relaxed_in": "r²SCAN", "before_relaxation": {"source": "a calculated one from the Alexandria database", "space_group": "R-3m", "cell": {"a": 9.463, "c": 11.586}, "sites": [["Zr", "6c", 0, 0, 0.1286], ["Nb", "6c", 0, 0, 0.3788], ["Nb", "18h", 0.1643, 0.8357, 0.4571], ["Nb", "18h", 0.1639, 0.8361, 0.7073]]}}, "notes_on_the_results": {"notes": ["The relaxed crystal is itself among the listed phases, one from Alexandria.", "No lower state came from starting with parallel or opposed spins. The first, coarse run had moments, which died in the relaxation."]}, "run_times": {"relaxation_and_ground_state": ["The learned potential PET-MAD, first guess at the structure, which DFT may not use (16 atoms): 12 s on 4 vCPUs (AMD EPYC).", "r²SCAN single point, 19 runs: from 6 s (16 atoms, 108 k-points, light settings) to 1.7 min (32 atoms, 64 k-points, spin-polarised, light settings) on 4 vCPUs, summing to 9.5 min.", "r²SCAN relaxation (16 atoms, 128 k-points, spin-polarised, 5 steps): 5 s on one H100 GPU.", "r²SCAN relaxation (16 atoms, 128 k-points, spin-polarised, 5 steps): 18 s on 16 vCPUs (Intel Xeon 6975P-C).", "r²SCAN single point with band energies (16 atoms, 175 k-points, bands at 100 k-points): 20 s on 16 vCPUs (AMD EPYC).", "Together these used 49 vCPU-minutes and 5 s of an H100."]}}